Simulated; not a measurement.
{"formula": "CuAt", "space_group": "I4/m", "property": "relaxed structure and formation energy", "method": {"name": "r²SCAN+rVV10", "program": "our DFT code", "known_error": "On crystals of molecules or chains in our tests, it missed measured formation enthalpies by 0.07 eV per atom and volumes by 3% on average."}, "notes": ["A learned potential took the relaxation's first steps, and DFT finished it. No distortion of lower symmetry was looked for, except any that an order of spins or orbitals brings, so the crystal may be unstable against one.", "The values with spin–orbit coupling rest on a further run, with no atom moved. All the others leave it out. In our tests on six compounds, our DFT code and VASP differed by 0.01 eV per atom on average in the coupling's effect on the formation energy.", "The hull is built from a list of measured and predicted phases of these elements, in the same method. Most of those were relaxed by a learned potential and then loosely by DFT, which in a few left the potential's cell as it was.", "Nearly all the compounds of At from which the hull is built are copies of like elements' compounds, so a missing competing phase is likelier than usual.", "Spin–orbit coupling, left out unless a result names it, is strong in At. In our r²SCAN tests it raised four astatides' formation energies by 0.2 eV per At atom, lowered KAtF₄'s by as much, and narrowed the astatides' gaps by up to 0.9 eV.", "Astatine has no stable isotope, so this crystal is radioactive.", "Its two gaps alone don't show whether spin–orbit coupling has inverted the bands.", "With spin–orbit coupling a gap in r²SCAN+rVV10 is usually too narrow, unless the bands are inverted, so it needn't be nearer the real one than the gap without."], "caution": "Some of these results are doubtful; see the notes after them.", "values": {"formation_energy_eV_per_atom": -0.014, "energy_above_hull_meV_per_atom": 4, "band_gap_eV": 0.54, "gap_is_direct": false, "least_direct_gap_eV": 0.6, "density_g_per_cm3": 7.3, "volume_Å3_per_atom": 31.11, "magnetic_order": "none", "formation_energy_with_spin_orbit_eV_per_atom": 0.057, "band_gap_with_spin_orbit_eV": 0.32, "least_direct_gap_with_spin_orbit_eV": 0.32, "dimensions_of_bonding": 1, "is_polar": false, "nearest_neighbours_Å": {"Cu–Cu": 2.45, "Cu–At": 2.7}, "neighbours": {"Cu": "5 Cu (1 at 2.45 and 4 at 2.69 Å) and 3 At (2 at 2.70 and 1 at 2.71 Å) [1 more At at 3.45 Å]", "At": "3 Cu (2 at 2.70 and 1 at 2.71 Å)"}, "lowest_mixture_of_other_formulas": [{"formula": "Cu3At4", "space_group": "P-43m", "share_of_atoms": 0.875, "formation_energy_eV_per_atom": -0.02, "structure_is_by_analogy": true}, {"formula": "Cu", "share_of_atoms": 0.125}], "energy_above_that_mixture_meV_per_atom": 4}, "structure": {"cell": {"a": 10.978, "c": 4.129}, "sites": [["Cu", "8h", 0.0651, 0.4096, 0], ["At", "8h", 0.249, 0.5736, 0]], "relaxed_in": "r²SCAN+rVV10", "before_relaxation": {"source": "a guess, made by putting other elements into another crystal's structure, with its cell estimated from like compounds, by learned potentials and a fit to DFT's volumes", "space_group": "I4/m", "cell": {"a": 11.375, "c": 4.158}, "sites": [["Cu", "8h", 0.0633, 0.414, 0], ["At", "8h", 0.2385, 0.5805, 0]]}}, "notes_on_the_results": {"notes": ["With a gap as narrow as this crystal's, r²SCAN+rVV10 can put the wrong valley lowest, as it does in Ge.", "The strongest bonds, judged by their lengths, form chains, and the shortest contact between those is At–At at 4.06 Å.", "The formation energy is relative to fcc Cu and solid At₂ (a calculated form, as the solid has never been made).", "Another structure of this formula, one built by analogy with a form of CuI, in space group P-3m1, lies 7 meV per atom above the crystal.", "The relaxed crystal is itself among the listed phases, one built by analogy with a form of CuBr.", "No moments survive from a start with parallel spins.", "The band gap is indirect, from the zone-boundary point k = (1, 0, 0) to Γ. The least direct gap lies at the zone-boundary point k = (1, 0, 0). Here k is in the reciprocal axes of the conventional cell.", "At its size, the gap in r²SCAN+rVV10 is typically 20 to 40% too narrow, by our tests, and can be under half the real one."]}, "run_times": {"relaxation_and_ground_state": ["The learned potential PET-MAD, first guess at the structure, which DFT may not use (8 atoms): 13 s on 4 vCPUs (Intel Xeon).", "Our DFT code, r²SCAN+rVV10 single point, 3 runs (8 atoms): from 23 s (48 k-points) to 77 s (192 k-points) on 4 vCPUs (Intel Xeon), summing to 2.7 min.", "Our DFT code, r²SCAN+rVV10 relaxation, 2 runs (8 atoms): 23 s (160 k-points, 2 steps) and 3.9 min (81 k-points, 30 steps) on 16 vCPUs (Intel Xeon).", "Our DFT code, r²SCAN+rVV10 single point with band energies (8 atoms, 80 k-points, bands at 101 k-points): 24 s on 16 vCPUs (Intel Xeon).", "Our DFT code, r²SCAN+rVV10 single point with band energies (8 atoms, 80 k-points, bands at 7 k-points): 30 s on 4 vCPUs (Intel Xeon).", "Our DFT code, r²SCAN+rVV10+SOC single point with band energies, 2 runs (8 atoms, 48 k-points): 49 s (bands at 9 k-points) and 4.6 min (with a search for the band edges over many further k-points) on 16 vCPUs (Intel Xeon).", "Together these used 2.9 vCPU-hours."]}}